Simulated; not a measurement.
{"formula": "Cu2GeS3", "space_group": "Cc", "property": "point defect", "of": {"defect": "S on Ge's site"}, "method": {"name": "r²SCAN supercell at one k-point, searched from several starting structures in PBEsol, corrected for its size, and set against HSE06's band edges", "program": "VASP 6.6.1, with our DFT code for the band edges and the permittivity, and pydefect 0.10.1 for the correction", "known_error": "This sort of defect wasn't checked systematically, but donors' levels deeper than 0.1 eV were 0.4 eV from measured ones on average, and anion vacancies' 0.6 eV; formation energies were 0.5 eV off for Schottky and Frenkel pairs, nearly all in halides, and a like calculation of neutral oxygen vacancies was 0.8 eV off."}, "notes": ["Charges from +2 to −2 were calculated, in a supercell of 48 atoms whose images lie 9.8 Å apart. There, at one mean-value k-point, away from Γ, VASP relaxed 17 defect structures with PBEsol, and then, with r²SCAN, the best at each charge that the defect held. A relaxation stops, often at its first step in the second functional, once it is predicted to gain under 4 meV more in the first or 8 meV in the second, and that gain is counted. One that runs out of steps may have up to 50 meV left. The size correction (after Kumagai and Oba) uses a static permittivity of 10.9 to 13.5 by axis, from our DFT code's perturbation theory with r²SCAN. That functional gives this crystal a direct gap of only 0.43 eV, so the permittivity is a rough one, from a coarse k-mesh that avoids the points of high symmetry.", "Only the nearest neighbours are listed, so longer bonds may be left out.", "The remaining notes are on the crystal's structure and ground state.", "r²SCAN puts Cu's and Ag's filled d levels too high, so such a compound's gap is typically 0.6 to 1.1 eV too narrow, and can close."], "caution": "Some of these results are doubtful; see the notes after them.", "values": {"host_band_gap_eV": 1.19, "stable_charges": [0, -1], "further_charges_may_be_stable": true, "transition_levels": [{"charges": "0/-1", "above_valence_band_eV": null, "below_conduction_band_eV": null}], "formation_energy_with_fermi_level_at_valence_band_top_eV": {"0": null, "-1": 3.7, "-2": 4.95}, "formation_energy_with_fermi_level_in_mid_gap_eV": null, "growth_for_these_energies": {"favours_the_defect": "most", "chemical_potentials_from_elements_at_0_K_eV": {"S": -0.6, "Ge": 0.0}, "in_equilibrium_with": ["the phases into which the crystal would decompose, in its place", "solid GeS₂ from the Materials Project", "solid Cu₅Ge₂S₇ (structure by analogy)"]}, "unpaired_electrons": {"0": 0, "-1": 1}}, "structure": {"cell": {"a": 6.423, "b": 11.211, "c": 6.443, "beta": 109.05}, "sites": [["Cu", "4a", 0, 0.0848, 0], ["Cu", "4a", 0.0043, 0.2521, 0.4993], ["Ge", "4a", 0.02, 0.4126, 0.0186], ["S", "4a", 0.3796, 0.0824, 0.1328], ["S", "4a", 0.3807, 0.2471, 0.6259], ["S", "4a", 0.384, 0.4155, 0.1243]], "relaxed_in": "r²SCAN", "starting_structure": "a calculated one from the Materials Project"}, "ground_state": {"method": "r²SCAN", "program": "our DFT code", "energy_above_hull_meV_per_atom": 9, "magnetic_order": "none"}, "notes_on_the_results": {"notes": ["Aligned by the mean electrostatic potential, HSE06's valence-band top lies 0.62 eV below r²SCAN's, and its conduction-band bottom 0.12 eV above r²SCAN's, whose gap is 0.45 eV with the supercell's settings. Unless it is said below, a deep level stays put while those edges move, so its depth changes by that edge's shift.", "It isn't clear whether one of its orbitals shifts with a band edge from r²SCAN to HSE06, which leaves its donor level and its acceptor level unsettled.", "At a charge of 0, it has 2 S at 2.06 Å, where Ge had 4 S at 2.21 to 2.35 Å (of which 2 S are now 2.85 to 2.95 Å away), and lies 0.4 Å off the site. At a charge of −1, with one unpaired electron and 33% of the atoms' spin on two S, it has 2 S at 2.08 Å, where Ge had 4 S at 2.21 to 2.35 Å (of which 2 S are now 2.90 to 3.00 Å away), and lies 0.5 Å off the site.", "These energies put the crystal 9 meV per atom above its competing phases of other formulas, which is within the functional's error, so it is taken as level with them, which narrows the chemical potentials' range or fixes them.", "At a charge of −1 the defect can capture a hole from the valence-band top, which frees 0.83 eV. Its luminescence isn't settled, since its level (0/−1) turns on whether one of its orbitals moves with a band edge, which is in doubt, so these numbers are only for information. The atoms then move, by 1.8 amu^½ Å in mass-weighted distance, and give 0.07 eV to phonons, so the emission peaks at 0.76 eV. Of that relaxation, 0.03 eV is the correction for the cell's size, mostly for the ions' polarisation beyond it. The motion and its forces are only those within the cell. They relax too little within the cell for the phonons' energy to be told from noise, but by a classical estimate the band is 0.15 eV wide at half its height at 300 K. As it came, that energy is 23 meV, for a Huang–Rhys factor of 3.2, which is only for information. The two states' parabolas cross 2.0 eV up, which is the classical barrier to capture without light. Any error in HSE06's gap passes into these energies.", "By a count of its electrons it could be a donor, but no run at a positive charge gave a state that is counted. r²SCAN's valence band lies above HSE06's, and may cover a donor level. So any level near that band may be wrong, and a positive charge may be stable.", "These numbers aren't settled, and are only for information. With the Fermi level at the valence-band top, the formation energy came out at 2.86 eV at a charge of 0. Counted from the valence-band top, the runs put the level (0/−1) at 0.83 eV. In mid-gap the formation energy came out at 2.86 eV."]}, "run_times": {"this_property": ["Our DFT code, r²SCAN single point (12 atoms, 36 k-points): 11 s on 4 vCPUs (AMD EPYC).", "Our DFT code, HSE06 single point with band energies (12 atoms, 80 k-points, bands at 3 k-points): 2.4 min on 16 vCPUs (AMD EPYC).", "Our DFT code, r²SCAN single point with band energies (12 atoms, 100 k-points, bands at 4 k-points): 19 s on 4 vCPUs (AMD EPYC).", "Our DFT code, r²SCAN DFPT permittivity and Born charges with their ground state (12 atoms, 36 k-points): 2.9 min on 16 vCPUs (AMD EPYC).", "Our DFT code, r²SCAN DFPT Γ-point phonons with their ground state (12 atoms, 36 k-points): 16 min on 16 vCPUs (AMD EPYC).", "pydefect, finite-size charge corrections, 15 runs: 2 to 4 s each on 4 vCPUs (AMD EPYC), summing to 45 s.", "Its runs, timed or not, include those on the perfect crystal, and any on an element, but not those behind its hull of competing phases."]}}